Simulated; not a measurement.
{"formula": "Sr2La2Cr3MoO12", "space_group": "C2/m", "property": "surface energy and band edges", "of": {"face": "(1 1 0)", "terminations": ["Cr, with 3 O at 0.48 Å beneath it as cut", "LaO3, with Mo at 0.64 Å beneath it as cut"]}, "method": {"name": "r²SCAN+U (U = 1 eV on Cr and 2.7 eV on Mo) on a slab", "program": "dft"}, "notes": ["The cut breaks 13.9 La–O (2.41 to 2.99 Å), 13.9 Sr–O (2.56 to 3.05 Å), 7.9 Cr–O (1.97 to 2.02 Å) and 2.0 Mo–O (2.00 Å) bonds per nm², for the two new faces together.", "The slab's two sides differ, so its energy and stress are their means, and any pair of numbers is in the order of the terminations.", "In the slab, the orbitals that have a U started from the crystal's own filling. The free atoms were slightly shaken. The outer ions' other fillings weren't searched, and one may lie lower.", "The slab is bare and stoichiometric. A learned potential (PET-OMat) chose its cut and starting positions, from which r²SCAN+U relaxed it, with its middle held.", "The remaining notes are on the crystal's structure and ground state.", "The gap in r²SCAN+U may be too narrow, but a U on Mo or W can also open a gap in a crystal that is really a metal.", "r²SCAN+U can choose the wrong magnetic order, or give one to a crystal that really has none."], "caution": "Some of these results are doubtful; see the notes after them.", "structure": {"cell": {"a": 9.51, "b": 5.531, "c": 9.539, "beta": 108.16}, "sites": [["Sr", "4i", 0.1213, 0, 0.3649], ["La", "4i", 0.3765, 0, 0.1199], ["Cr", "2a", 0, 0, 0], ["Cr", "4i", 0.2516, 0, 0.7529], ["Mo", "2d", 0, 0.5, 0.5], ["O", "4i", 0.1584, 0, 0.9074], ["O", "4i", 0.352, 0, 0.5952], ["O", "8j", 0.1059, 0.2566, 0.1371], ["O", "8j", 0.1128, 0.2545, 0.6454]], "relaxed_in": "r²SCAN+U (U = 1 eV on Cr and 2.7 eV on Mo)", "starting_structure": "a calculated one from the Materials Project", "slab": {"atoms": 60, "thickness_A": 14.2, "surface_cell": {"a": 5.5, "b": 9.54, "gamma": 105.6}}}, "values": {"mean_surface_energy_J_per_m2": null, "ionisation_energy_eV": null, "electron_affinity_eV": null}, "ground_state": {"method": "r²SCAN+U", "program": "dft", "energy_above_hull_meV_per_atom": 6, "magnetic_order": "ferrimagnetic"}, "notes_on_the_results": {"notes": ["The slab, or the cell that it's set against, may not have kept the crystal's state of spins and orbitals, since the slab has under a quarter of that cell's gap. So its figures are unreliable, and none is given as a value."], "on_the_method": {"known_error": "None applies, since it gives no value."}}, "run_times": {"this_property": ["The learned potential PET-OMat, first guess at the structure, which DFT may not use (20 atoms): 11 s on 4 vCPUs (AMD EPYC).", "The learned potential PET-OMat, screening and relaxations of candidate slabs, 3 runs (at most 96 atoms): from 1.9 min (1 face) to 5.2 min (15 faces) on 16 vCPUs, summing to 10 min.", "r²SCAN+U relaxation in a fixed cell, 12 runs (spin-polarised): from 41 s (20 atoms, 72 k-points, 6 steps) to 11 min (120 atoms, 8 k-points, cell with vacuum, 7 steps) on 16 vCPUs (AMD EPYC), summing to 52 min.", "r²SCAN+U relaxation in a fixed cell (100 atoms, 28 k-points, spin-polarised, cell with vacuum, 10 steps): 20 min on 32 vCPUs (AMD EPYC).", "r²SCAN+U single point, 22 runs (spin-polarised): from 19 s (20 atoms, 72 k-points) to 22 min (120 atoms, 12 k-points, cell with vacuum) on 16 vCPUs, summing to 1.7 h.", "r²SCAN+U single point (20 atoms, 48 k-points, spin-polarised): 24 s on 4 vCPUs (AMD EPYC).", "r²SCAN+U single point, 4 runs (60 k-points, spin-polarised, cell with vacuum): from 11 min to 70 min (both of those: 100 atoms) on 32 vCPUs, summing to 2.6 h.", "r²SCAN+U single point with band energies, 2 runs (120 atoms, 12 k-points, bands at 22 k-points, spin-polarised, cell with vacuum): 11 to 13 min each on 16 vCPUs (AMD EPYC).", "r²SCAN+U single point with band energies (20 atoms, 36 k-points, bands at 1 k-point, spin-polarised): 20 s on 4 vCPUs (AMD EPYC).", "HSE06 single point with band energies, 2 runs (20 atoms, 36 k-points, bands at 2 k-points, spin-polarised): 61 to 63 s each on 16 vCPUs (AMD EPYC).", "PBEsol+U single point, 2 runs (20 atoms, 15 k-points, spin-polarised): 10 to 15 s each on 4 vCPUs (AMD EPYC).", "PBEsol+U search for the lowest filling of the orbitals (20 atoms, 15 k-points, spin-polarised, light settings): 93 s on 4 vCPUs (AMD EPYC).", "HSE06 single point, 2 runs (80 atoms, 6 k-points, spin-polarised, cell with vacuum): 2.3 to 3.7 h each on 32 vCPUs (Intel Xeon).", "HSE06 single point, unfinished (60 atoms, 12 k-points, spin-polarised, cell with vacuum): 10 h on 16 vCPUs (AMD EPYC).", "Together these used 499 vCPU-hours.", "These runs were for 6 cuts of its faces together."]}}